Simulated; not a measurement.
{"formula": "KNaIn2Br8", "space_group": "I-4m2", "property": "refractive index and optical absorption", "method": {"name": "r²SCAN+rVV10 by independent particles, moved to HSE06's gap, without excitons, local fields, phonons or spin–orbit coupling", "program": "dft", "known_error": "In our tests on 54 crystals with direct gaps over 1.2 eV, it missed the refractive index measured below the gap by 3% on average, while Abbe numbers were about a quarter too high, and absorption near the edge was often only half the measured."}, "notes": ["The onsets rest on HSE06's gap, which is too narrow in such halides, and leave out excitons, which lower a real edge and so take back part of that error. In our tests on five, that gap lay from 1.5 eV under the measured edge of absorption to 0.3 above it.", "The remaining notes are on the crystal's structure and ground state.", "The gap of a halide in r²SCAN+rVV10 is typically 25 to 35% too narrow, by our tests."], "caution": "Some of these results are doubtful; see the notes after them.", "values": {"refractive_index_at_long_wavelengths": 1.74, "electronic_permittivity": 3.04, "refractive_index_at_589_nm": 1.79, "refractive_index_at_589_nm_by_polarisation": {"across c": 1.75, "along c": 1.86}, "birefringence_at_long_wavelengths": 0.089, "birefringence_at_589_nm": 0.105, "abbe_number": 23, "onset_of_direct_absorption_at_1_per_μm_eV": 4.04, "onset_above_band_gap_eV": 0.03, "onset_of_direct_absorption_at_10_per_μm_eV": 4.61, "direct_absorption_at_589_nm_per_μm": 0, "efficiency_of_an_ideal_solar_cell_0.5_μm_thick_by_direct_absorption_percent": 0.0}, "structure": {"cell": {"a": 10.168, "c": 8.651}, "sites": [["K", "2a", 0, 0, 0], ["Na", "2c", 0, 0.5, 0.25], ["In", "2b", 0, 0, 0.5], ["In", "2d", 0, 0.5, 0.75], ["Br", "8i", 0.1955, 0, 0.6786], ["Br", "8i", 0.3129, 0, 0.0607]], "relaxed_in": "r²SCAN+rVV10", "starting_structure": "a calculated one from the Alexandria database"}, "ground_state": {"method": "r²SCAN+rVV10", "program": "dft", "energy_above_hull_meV_per_atom": 77, "magnetic_order": "none"}, "notes_on_the_results": {"notes": ["Every transition is moved up by 0.65 eV, which makes the least direct gap 4.01 eV, as in HSE06. That is also its band gap.", "The transition across r²SCAN+rVV10's least direct gap, at Γ, is allowed: its Kane energy 2|p|²/m is 2.58 eV, as a mean over polarisations (0.00 across c and 7.8 along c).", "Some polarisation reaches 1 per μm at 4.01 eV, and at 4.21 eV all of them do, a spread of 0.20 eV. By axis, it is first reached at 4.21 eV across c and 4.01 eV along c.", "Up to 11 eV, the mean ε₂, smoothed by 0.1 eV, has peaks of 2.2 at 5.2 eV, 1.3 at 6.2 eV, 3.7 at 7.4 eV and 4.0 at 9.6 eV.", "Spin–orbit coupling, which is left out, narrows the least direct gap by 0.12 eV, and may move the onsets by as much."]}, "run_times": {"this_property": ["HSE06 single point with band energies (12 atoms, 3×3×3 k-mesh, bands at 6 k-points): 62 s on 16 vCPUs (Intel Xeon).", "r²SCAN+rVV10 single point with independent-particle optics (12 atoms, 45 k-points, 126 bands, k·p interpolation between the k-points): 36 s on 4 vCPUs (AMD EPYC).", "r²SCAN+rVV10 single point with independent-particle optics (12 atoms, 45 k-points, 1 k-point for the optics, 31 empty bands): 24 s on 4 vCPUs (AMD EPYC).", "Together these used 21 vCPU-minutes."]}}